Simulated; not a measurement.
{"formula": "MgO", "space_group": "Fm-3m", "property": "relaxed structure and ground state", "method": {"name": "RPBE", "program": "dft", "in_general": "The crystal is relaxed with density functional theory in a plane-wave PAW code, using RPBE, a GGA functional, with spin. DFT starts from a learned potential's guess (PET-MAD or PET-OMat) where that lies near the starting structure, and from the starting structure too where the guess goes far. A few collinear magnetic orders are tried wherever a moment survives, and the relaxation keeps the starting symmetry unless such an order lowers it. All this is at 0 K, for perfectly ordered crystals, without zero-point energy, spin–orbit coupling, a Hubbard U or long-range dispersion forces."}, "values": {"volume_Å3_per_atom": 9.93, "density_g_per_cm3": 3.37, "formation_energy_eV_per_atom": -2.509, "band_gap_eV": 4.29, "least_direct_gap_eV": 4.29, "magnetic_order": "none"}, "structure": {"cell": {"a": 4.299}, "sites": [["Mg", "4a", 0, 0, 0], ["O", "4b", 0.5, 0.5, 0.5]], "relaxed_in": "RPBE", "starting_structure": "a measured one from the Crystallography Open Database", "before_relaxation": {"space_group": "Fm-3m", "cell": {"a": 4.212}, "sites": [["Mg", "4a", 0, 0, 0], ["O", "4b", 0.5, 0.5, 0.5]]}}, "measured": ["Measured at 298 K: a = 4.212 Å (Fiquet et al., Physics and Chemistry of Minerals, 1999; COD 9006768). The relaxed volume is 6.3% larger."], "notes_on_the_results": {"notes": ["Relaxed MgO: space group Fm-3m, 2 atoms in the primitive cell, 9.93 Å³ per atom, 3.37 g/cm³", "Neighbours: Mg has 6 O at 2.15 Å [MgO₆ octahedron]. O has 6 Mg at 2.15 Å. The shortest Mg–Mg distance is 3.04 Å.", "Formation energy: −2.509 eV per atom, from hcp Mg (space group P6_3/mmc) and O₂ molecules.", "Magnetism: no moments survive from a start with parallel spins.", "Band gap (RPBE): 4.29 eV, direct, at Γ."]}, "run_times": {"this_calculation": ["RPBE single point, 2 runs (2 atoms): 2 s (8×8×8 k-mesh, spin-polarised) and 3 s (12×12×12 k-mesh) on 4 vCPUs (Intel Xeon).", "RPBE relaxation (2 atoms, 8×8×8 k-mesh, 7 steps): 7 s on 4 vCPUs (Intel Xeon).", "RPBE single point with band energies, 2 runs (2 atoms, 432 k-points): 1 s (bands at 108 k-points) and 1 s (bands at 2 k-points) on 4 vCPUs (Intel Xeon).", "Together these used 56 vCPU-seconds."]}}